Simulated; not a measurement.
{"property": "binding energies and charge levels of a defect pair", "host": "zinc-blende InP", "formula": "InP", "space_group": "F-43m", "defect": "C on a site of P next to Cd on a site of In", "symbol": "C_P–Cd_In", "method": "The defects' values and the gaps are calculated by DFT, and not measured. The main ones are the hybrid HSE06's, with r²SCAN's beside them where those were obtained. The program is the DFT code, a plane-wave PAW code, at 420 eV, with one mean-value k-point in each supercell. In every functional the cell is held at r²SCAN's lattice, and the host's sites and the distances between them are r²SCAN's. At each charge r²SCAN relaxed many starts in the small cell (sites, bonds made or broken, spins and random moves), and the best of those in the main cell. HSE06 then relaxed the best few at the charges that might be stable, with further starts where a carrier might settle on one atom. In the main cell the lowest states' energies add r²SCAN's change from that k-point to a 2×2×2 mesh. Charged cells have Kumagai and Oba's correction (Phys. Rev. B 89, 195205), by our own code, with the static permittivity. Band edges are the perfect crystal's in the same functional, a hybrid's from a coarse mesh plus r²SCAN's change to a fine one, and they aren't shifted to the measured gap. As a check of the size, r²SCAN's lowest structures were relaxed again in the large cell. There is no spin–orbit coupling, dispersion term or vibrational energy. Each run's spin is collinear and fixed. Open shells with no net spin were tried only on dangling bonds in a covalent crystal, or where some moments had turned over by themselves. Holes on separate anions were mostly tried only with parallel spins, so their net spin is undecided.", "known_error": "Against 60 measured levels of pairs, most of them in Si and none a deep one in an oxide, this method's HSE06 missed by 0.09 eV on average and by at most 0.42, so close levels or spins may be in the wrong order, and 14 of the 60 came out metastable or at or beyond a band's edge. Against 18 measured binding energies HSE06 missed by 0.21 eV on average and by at most 0.74, nearly always binding too strongly. Other functionals' values weren't checked against measurements. Levels in wide-gap oxides and nitrides are probably less sure, since they move with the share of exact exchange. The large cell moved about 95% of r²SCAN's levels and bindings by 0.09 eV or less, though it tends to move a layered host's further. Searching 61 defects again, with three times the random moves, found a lower state in HSE06 for 5 of them, by 0.2 to 0.5 eV, and at 7 of 183 stable charges.", "definitions": "The two parts are nearest neighbours of their kinds of site, and an interstitial lies beside its partner or on an atom beside it. A binding energy is the separate parts' energy less the pair's, so it's positive where they attract. At a fixed charge the parts share it in the cheapest way that their counted states allow, which may leave a hole (h⁺) or an electron (e⁻) to the crystal. At a given Fermi level each has its own stable charge, and electrons come and go at that level. A neutral defect is the lowest of its neutral state and its charged ones with their carriers given to the crystal, at the band's edge or self-trapped. Each charge has the lowest sites, shape and spin that were found for it, so a level may join states on unlike sites. Levels are thermodynamic. Stable charges, structures and unlabelled values are HSE06's. A level at or just beyond an edge is of a localised state, and may lie inside the real gap, above all where HSE06's is too narrow. Another functional's values are for the same charges, from its own valence band, and may lie outside its own gap. They're left out where no such state was obtained in it, or its lowest isn't counted. A state isn't counted if a carrier has over 30% of its weight spread on the far half of the atoms, so shallow, hydrogen-like levels are missing, and such a donor or acceptor shows as charged across the gap. Nor is one in which the host breaks down at an extreme charge, by joining its anions with more holes than the parts bring or by further atoms leaving their sites, though most that have a milder charge's shape do count, as do most pairs with v_O at +2. Such states weren't searched in full. A state's energy is its cell's less the perfect cell's, with its electrons exchanged at the valence band's top and no reservoir for its atoms. Its nearest atoms are in Å from its middle. An atom's moment is the spin in its share of the cell, which can be a neighbour's dangling bond's. A small v is a vacancy.", "notes_with_values_in_HSE06_unless_they_name_another_method": ["Some of these results are doubtful; see the notes after them."], "band_gap_eV": {"HSE06": 1.35, "r2SCAN": 1.03}, "binding_energies": {"at_fixed_charge": [{"reaction": "C_P(-1) + Cd_In(-1) + 4 h⁺ → C_P–Cd_In(+2)", "binding_eV": {"HSE06": 0.41}}, {"reaction": "C_P(-1) + Cd_In(-1) + h⁺ → C_P–Cd_In(-1)", "binding_eV": {"HSE06": 0.02}}, {"reaction": "C_P(-1) + Cd_In(-1) → C_P–Cd_In(-2)", "binding_eV": {"HSE06": -0.5, "r2SCAN": -0.48, "r2SCAN_in_the_large_cell": -0.48}}], "by_fermi_level_in_HSE06": [{"fermi_level": "the valence band's top", "reaction": "C_P(-1) + Cd_In(-1) → C_P–Cd_In(+2) + 4 e⁻", "binding_eV": {"HSE06": 0.41}}, {"fermi_level": "mid-gap", "reaction": "C_P(-1) + Cd_In(-1) → C_P–Cd_In(-2)", "binding_eV": {"HSE06": -0.5}}, {"fermi_level": "the conduction band's bottom", "reaction": "C_P(-1) + Cd_In(-1) → C_P–Cd_In(-2)", "binding_eV": {"HSE06": -0.5}}], "between_neutral_defects_in_HSE06": {"binding_eV": {"HSE06": 0.02}, "with_their_carriers_in_the_crystal": ["C_P–Cd_In(-1)", "C_P(-1)", "Cd_In(-1)"]}, "further_apart_in_r2SCAN": {"charge": -2, "about": "Some pairings beyond nearest neighbours, on the nearest pair's kinds of site, each relaxed once at its spin, with no search. A negative energy means that it's bound more strongly.", "pairings": [{"sites_apart_Å": 4.9, "energy_above_the_nearest_pair_eV": {"r2SCAN": -0.24}}]}}, "stable_charges_in_HSE06": [2, -1, -2], "charge_transition_levels": [{"transition": "(+2/-1)", "above_valence_band_eV": {"HSE06": 0.13, "r2SCAN": -0.19, "r2SCAN_in_the_large_cell": -0.19}, "below_conduction_band_in_HSE06_eV": 1.22}, {"transition": "(-1/-2)", "above_valence_band_eV": {"HSE06": 0.52, "r2SCAN": 0.33, "r2SCAN_in_the_large_cell": 0.31}, "below_conduction_band_in_HSE06_eV": 0.83}], "levels_of_metastable_charges_between": [{"transition": "(+2/+1)", "above_valence_band_eV": {"HSE06": 0.27, "r2SCAN": -0.02}, "below_conduction_band_in_HSE06_eV": 1.08}, {"transition": "(+1/0)", "above_valence_band_eV": {"HSE06": 0.17}, "below_conduction_band_in_HSE06_eV": 1.18}], "parts_alone": {"C_P": {"stable_charges_in_HSE06": [-1], "charge_transition_levels": []}, "Cd_In": {"stable_charges_in_HSE06": [-1], "charge_transition_levels": []}}, "states": [{"method": "HSE06, with r²SCAN's change to the finer mesh in its energy", "charge": 4, "stable_for_fermi_levels_eV": null, "net_spin_μB": 0, "structure": "One C lies between the sites, with 2 P at 1.64 Å. One Cd lies between the sites, with 1 P at 2.59 Å, 1 C at 2.94 Å and 2 In at 3.07 to 3.08 Å. A 4-fold site of P is empty, 3.65 Å from the C and 1.48 Å from the Cd. A 4-fold site of In is empty, 1.55 Å from the C and 1.47 Å from the Cd. The two empty sites are 2.56 Å apart. Those two atoms are 2.94 Å apart. Of the host's other atoms, these have drawn apart: P–In from 2.56 to 3.39 Å and In–P from 2.56 to 3.39 Å.", "energy_eV": {"HSE06": -2145.792}, "of_which_Kumagai_Oba_correction_eV": 1.237}, {"method": "HSE06, with r²SCAN's change to the finer mesh in its energy", "charge": 3, "stable_for_fermi_levels_eV": null, "net_spin_μB": 1, "structure": "One C lies between the sites, with 2 P at 1.69 to 1.71 Å and 1 Cd at 2.43 Å. One Cd lies between the sites, with 1 C at 2.43 Å, 3 P at 2.64 to 3.35 Å and 2 In at 3.01 to 3.18 Å. A 4-fold site of P is empty, 3.28 Å from the C and 1.44 Å from the Cd. A 4-fold site of In is empty, 1.21 Å from the C and 1.36 Å from the Cd. The two empty sites are 2.56 Å apart. Those two atoms are 2.43 Å apart. Its largest moments, in μB, are 0.31 on C and 0.14 on P.", "energy_eV": {"HSE06": -2145.82}, "of_which_Kumagai_Oba_correction_eV": 0.681}, {"method": "HSE06, with r²SCAN's change to the finer mesh in its energy", "charge": 2, "stable_for_fermi_levels_eV": [0.0, 0.13], "net_spin_μB": 0, "structure": "One P lies between the sites, with 1 C at 1.71 Å, 4 In at 2.68 to 3.39 Å, 1 Cd at 2.69 Å and 2 P at 3.41 Å. One C lies between the sites, with 1 P at 1.71 Å and 2 In at 2.29 Å. One Cd lies 0.38 Å from a 4-fold site of In, with 3 P at 2.47 to 2.69 Å and 1 C at 2.77 Å. A 4-fold site of P is empty, 1.51 Å from the P, 3.14 Å from the C and 2.86 Å from the Cd. A 4-fold site of P is empty, 2.93 Å from the P, 1.39 Å from the C and 2.71 Å from the Cd. The two empty sites are 4.18 Å apart.", "energy_eV": {"HSE06": -2146.012}, "of_which_Kumagai_Oba_correction_eV": 0.301, "nearest_atoms": ["P -0.78 -0.58 0.58", "C -0.86 0.63 -0.63", "Cd 1.78 0.03 -0.03", "In -1.55 2.69 0.10", "In -1.55 -0.10 -2.69", "P 2.93 1.51 1.57", "P 2.93 -1.57 -1.51", "In -1.66 -2.99 -0.18", "In -1.66 0.18 2.99", "In 1.74 -3.31 3.31", "In 1.75 3.23 -3.23", "P -3.28 -1.57 -1.51", "P -3.28 1.51 1.57"], "next_state_found": {"method": "HSE06", "higher_by_eV": {"HSE06": 0.44}, "net_spin_μB": 0, "structure": "One C lies 0.33 Å from a 4-fold site of P, with 1 P at 1.62 Å and 2 In at 2.30 to 2.31 Å. One Cd lies between the sites, with 3 P at 2.73 to 2.95 Å and 1 In at 2.90 Å. One P lies between the sites, with 1 C at 1.62 Å, 3 In at 2.87 to 3.41 Å, 1 Cd at 2.95 Å and 2 P at 3.01 to 3.02 Å. A 4-fold site of P is empty, 4.09 Å from the C, 1.58 Å from the Cd and 4.00 Å from the P. A 4-fold site of In is empty, 2.67 Å from the C, 1.25 Å from the Cd and 1.71 Å from the P. The two empty sites are 2.56 Å apart."}}, {"method": "HSE06, with r²SCAN's change to the finer mesh in its energy", "charge": 1, "stable_for_fermi_levels_eV": null, "net_spin_μB": 1, "structure": "One C lies between the sites, with 1 P at 1.80 Å and 3 In at 2.30 to 2.32 Å. One P lies between the sites, with 1 C at 1.80 Å and 3 In at 2.62 to 2.63 Å. One Cd lies 0.47 Å from a 4-fold site of In, with 3 P at 2.49 to 2.50 Å. A 4-fold site of P is empty, 1.29 Å from the C, 3.03 Å from the P and 3.03 Å from the Cd. A 4-fold site of P is empty, 3.06 Å from the C, 1.36 Å from the P and 6.87 Å from the Cd. The two empty sites are 4.18 Å apart. Its largest moments, in μB, are 0.36 on P, 0.25 on C and 0.14 on In.", "energy_eV": {"HSE06": -2145.744}, "of_which_Kumagai_Oba_correction_eV": 0.063}, {"method": "HSE06", "charge": 0, "stable_for_fermi_levels_eV": null, "net_spin_μB": 0, "structure": "One C lies on a 4-fold site of P, with 3 In at 2.19 to 2.20 Å and 1 Cd at 2.40 Å. One Cd lies 0.31 Å from a 4-fold site of In, with 1 C at 2.40 Å and 3 P at 2.59 to 2.61 Å. Those two atoms are 2.40 Å apart.", "energy_eV": {"HSE06": -2145.57}, "of_which_Kumagai_Oba_correction_eV": 0}, {"method": "HSE06, with r²SCAN's change to the finer mesh in its energy", "charge": -1, "stable_for_fermi_levels_eV": [0.13, 0.52], "net_spin_μB": 1, "structure": "One Cd lies on a 4-fold site of In, with 3 P at 2.57 Å and 1 C at 2.69 Å. One C lies on a 4-fold site of P, with 3 In at 2.21 Å and 1 Cd at 2.69 Å. Those two atoms are 2.69 Å apart. Its largest moments, in μB, are 0.68 on C.", "energy_eV": {"HSE06": -2145.63}, "of_which_Kumagai_Oba_correction_eV": 0.106, "nearest_atoms": ["Cd 0.78 0.78 -0.78", "C -0.78 -0.78 0.78", "In 0.69 -1.95 1.95", "In -1.95 0.69 1.95", "In -1.95 -1.95 -0.69", "P -0.67 2.28 -2.28", "P 2.28 2.28 0.67", "P 2.27 -0.67 -2.28"]}, {"method": "HSE06, with r²SCAN's change to the finer mesh in its energy", "charge": -2, "stable_for_fermi_levels_eV": [0.52, 1.35], "net_spin_μB": 0, "structure": "One C lies on a 4-fold site of P, with 3 In at 2.18 Å and 1 Cd at 2.25 Å. One Cd lies 0.39 Å from a 4-fold site of In, with 1 C at 2.25 Å and 3 P at 2.64 Å. Those two atoms are 2.25 Å apart.", "energy_eV": {"HSE06": -2145.109}, "of_which_Kumagai_Oba_correction_eV": 0.387, "nearest_atoms": ["C -0.65 0.65 -0.65", "Cd 0.65 -0.65 0.65", "In -1.89 1.89 0.66", "In 0.66 1.89 -1.89", "In -1.89 -0.66 -1.89", "P 2.30 0.58 2.30", "P -0.58 -2.30 2.30", "P 2.30 -2.30 -0.58"]}], "search": {"charges_tried": [-4, -3, -2, -1, 0, 1, 2, 3, 4, 5, 6], "r2SCAN_relaxations_in_the_small_cell": 600, "r2SCAN_relaxations_in_the_main_cell": 80, "HSE06_relaxations": 21}, "host_crystal": {"lattice": "relaxed in r²SCAN", "primitive_cell_Å": ["2.9536 -2.9536 0.0000", "-2.9536 0.0000 -2.9536", "2.9536 2.9536 0.0000"], "atoms_Å": ["In 0.0000 0.0000 0.0000", "P 1.4768 -1.4768 -1.4768"], "static_permittivity_in_r2SCAN_xx_yy_zz": [12.7, 12.7, 12.7], "supercells": {"small": {"atoms": 64, "nearest_image_Å": 11.8}, "main": {"atoms": 216, "nearest_image_Å": 17.7, "matrix": [[-3, -6, -3], [-3, 0, 3], [-3, 0, -3]], "k_point": [0.23, -0.23, -0.25]}, "large": {"atoms": 512, "nearest_image_Å": 23.6}}}, "notes_on_the_results": {"notes_with_values_in_HSE06_unless_they_name_another_method": ["C_P–Cd_In(+2) is metastable: in r²SCAN the same atoms are 0.63 eV lower as another defect, which isn't counted and wasn't itself searched. There: One C lies 0.39 Å from a 4-fold site of In, with 3 P at 1.93 Å and 1 Cd at 2.26 Å. One Cd lies 0.69 Å from a 4-fold site of P, with 1 C at 2.26 Å, 3 In at 3.04 to 3.05 Å and 3 P at 3.31 Å. Those two atoms are 2.26 Å apart.", "C_P–Cd_In(+2) has more of the host's atoms off their sites than at -2, so its further carriers may be held by the rearranged host as much as by the defect.", "In r²SCAN, at some Fermi levels, the atoms of C_P–Cd_In are lower as another defect of charge +2, which isn't counted. There: One C lies 0.39 Å from a 4-fold site of In, with 3 P at 1.93 Å and 1 Cd at 2.26 Å. One Cd lies 0.69 Å from a 4-fold site of P, with 1 C at 2.26 Å, 3 In at 3.04 to 3.05 Å and 3 P at 3.31 Å. Those two atoms are 2.26 Å apart."]}, "run_times": ["search of many r²SCAN relaxations, four at a time, in the small cell, 15 runs (64 atoms): 795 to 2,695 s each on 16 vCPUs (AMD EPYC, Intel Xeon).", "r²SCAN relaxation, in the main cell, 82 runs: 4 to 25 s each on one H100.", "HSE06 band edges, in the primitive cell (2 atoms): 10 s on 32 vCPUs (AMD EPYC).", "r²SCAN band edges, in the primitive cell, 2 runs (2 atoms): 5 to 24 s each on 32 vCPUs (AMD EPYC).", "HSE06 relaxation, in the main cell, 22 runs: 12 to 52 s each on one H100.", "r²SCAN single point, in the main cell on 2×2×2 k-points, 32 runs: 8 to 16 s each on one H100.", "r²SCAN single point, in the main cell, 11 runs: 4 to 7 s each on one H100.", "r²SCAN relaxation, in the large cell, 5 runs: 12 to 40 s each on one H100."]}